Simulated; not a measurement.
{"formula": "AgAu4Bi", "space_group": "P6/mmm", "property": "electric field gradients and quadrupole couplings", "method": {"name": "r²SCAN", "program": "dft", "known_error": "These runs use's own PAW data, which differ from the ground state's."}, "notes": ["Spin–orbit coupling is left out, which can move the gradients at and beside Au and Bi. In our tests it moved some heavy elements' by next to nothing, and Bi's in Bi₂Se₃ by over half."], "caution": "Some of these results are doubtful; see the notes after them.", "values": {"sites": {"Ag": {"Vzz_1e21_V_per_m2": 3.26, "asymmetry": 0.0}, "Au": {"Vzz_1e21_V_per_m2": 3.56, "asymmetry": 0.0, "isotope": "197Au", "quadrupole_coupling_size_MHz": 47.1, "highest_NQR_line_MHz": 23.5}, "Bi": {"Vzz_1e21_V_per_m2": -17.8, "asymmetry": 0.0, "Vzz_axis": "along c (towards a neighbouring Ag)", "isotope": "209Bi", "quadrupole_coupling_size_MHz": 181, "highest_NQR_line_MHz": 30.2}}}, "structure": {"cell": {"a": 4.801, "c": 5.947}, "sites": [["Ag", "1a", 0, 0, 0], ["Au", "4h", "1/3", "2/3", 0.2374], ["Bi", "1b", 0, 0, 0.5]], "relaxed_in": "r²SCAN", "starting_structure": "a calculated one from the Alexandria database"}, "ground_state": {"method": "r²SCAN", "program": "dft", "energy_above_hull_meV_per_atom": 109, "magnetic_order": "none"}, "notes_on_the_results": {"notes": ["The gradients are for atoms at rest. Vzz is the tensor's principal value of largest size. A coupling is the size of eQVzz/h, for the isotope's tabulated quadrupole moment Q (Stone, IAEA, INDC(NDS)-0833, 2021, and for Bi arXiv:2503.19488).", "By Löwdin's projections in the DFT code, Bi's p orbital along the axis of Vzz holds 1.14 electrons, and the two across it 1.10 each on average. These counts move charge from anions to cations, so they compare only between sites with like neighbours, and to about 0.03 electron. In our tests an imbalance of under 0.2 electron followed the gradient poorly.", "The gradient at Au is less sure than the known error says. Those of linear gold(I) were 11 to 38% too small, and those of square-planar gold(III) up to 1.9 mm/s off, most of all where the measured one is near zero.", "At Ag and Au, a coarser mesh of k-points may change the gradient by up to a quarter, or by 0.04 × 10²¹ V/m² where it is small."]}, "run_times": {"this_property": ["r²SCAN single point with electric field gradients (6 atoms, 4,046 k-points): 74 s on 4 vCPUs (Intel Xeon).", "r²SCAN single point with electric field gradients on a coarser k-mesh as a check (6 atoms, 1,859 k-points): 17 s on 4 vCPUs (Intel Xeon).", "r²SCAN single point (6 atoms, 1,089 k-points): 13 s on 4 vCPUs (AMD EPYC).", "Together these used 6.9 vCPU-minutes."]}}